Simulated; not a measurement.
{"formula": "Bi3AlO6", "space_group": "Cmc2_1", "property": "phonon spectrum", "method": {"name": "harmonic phonons by finite displacements in r²SCAN", "program": "Our DFT code for the forces and phonopy 4.13 for the interpolation, with our own scripts for the force constants and sums", "known_error": "In our tests of r²SCAN, 11 of 136 crystals with a measured structure had an imaginary mode, and in 7 crystals whose lowest mode was at 20i to 73i cm⁻¹, VASP's lay within 9 cm⁻¹ of it."}, "notes": ["The force constants are from frozen waves at 6 distinct wavevectors, on a superlattice that is at least 10 Å across.", "The LO–TO splitting is from Born charges and ε∞ found by perturbation theory in our DFT code with r²SCAN.", "The optical frequencies at Γ are without the shift of the longitudinal modes.", "The zone's boundary is listed only where a wave doubles the cell.", "The dispersion's lines are in the reciprocal axes of the conventional cell, and run from Γ up to the wave that doubles the primitive cell. A point with * is interpolated, which is least sure for the lowest branches, and can make a real mode imaginary. At ζ = 0 the longitudinal modes have their shift for that direction.", "A negative frequency is an imaginary one.", "Wavevectors q are in the reciprocal axes of the conventional cell. After ≡ comes the shortest equivalent one.", "The vibrations are calculated without spin–orbit coupling, which can shift them with such heavy atoms.", "The remaining notes are on the crystal's structure and ground state.", "With spin–orbit coupling a gap in r²SCAN is usually too narrow, so it needn't be nearer the real one than the gap without."], "caution": "Some of these results are doubtful; see the notes after them.", "values": {"has_imaginary_modes": true, "most_imaginary_frequency_cm-1": -121, "most_imaginary_at": "Γ", "highest_frequency_cm-1": 796, "optical_frequencies_at_gamma_cm-1": [-121, -20, -19, 50, 65, 73, 74, 79, 80, 90, 100, 104, 109, 110, 110, 130, 138, 141, 151, 153, 175, 184, 185, 195, 222, 227, 235, 236, 237, 242, 249, 263, 279, 289, 292, 322, 342, 344, 359, 368, 401, 412, 422, 432, 479, 506, 521, 549, 565, 627, 642, 654, 660, 668, 672, 748, 753], "highest_longitudinal_frequency_at_gamma_cm-1": 796, "frequencies_at_zone_boundary_cm-1": {"q = (1/2, 1/2, 0)": [-86, 18, 42, 50, 51, 52, 55, 63, 67, 76, 80, 82, 96, 101, 103, 107, 108, 130, 138, 149, 150, 160, 179, 187, 188, 196, 206, 210, 233, 235, 239, 248, 250, 253, 265, 289, 290, 301, 323, 348, 366, 368, 386, 390, 422, 425, 452, 481, 519, 527, 551, 560, 638, 642, 660, 663, 675, 694, 750, 754], "q = (1, 0, 1/2)": [-56, -56, 43, 43, 57, 57, 65, 65, 73, 73, 103, 103, 110, 110, 111, 111, 129, 129, 134, 134, 154, 154, 174, 174, 179, 179, 204, 204, 218, 218, 234, 234, 276, 276, 298, 298, 309, 309, 349, 349, 361, 361, 377, 377, 418, 418, 463, 463, 502, 502, 551, 551, 648, 648, 661, 661, 672, 672, 763, 763], "q = (1/2, 1/2, 1/2)": [-38, -38, 53, 53, 61, 61, 69, 69, 76, 76, 89, 89, 93, 93, 113, 113, 124, 124, 138, 138, 145, 145, 172, 172, 182, 182, 197, 197, 220, 220, 228, 228, 275, 275, 284, 284, 314, 314, 343, 343, 374, 374, 381, 381, 421, 421, 456, 456, 512, 512, 552, 552, 641, 641, 660, 660, 673, 673, 767, 767], "q = (0, 0, 1/2)": [26, 26, 55, 55, 56, 56, 71, 71, 71, 71, 88, 88, 102, 102, 108, 108, 118, 118, 143, 143, 157, 157, 161, 161, 169, 169, 195, 195, 207, 207, 228, 228, 233, 233, 302, 302, 319, 319, 361, 361, 366, 366, 384, 384, 417, 417, 469, 469, 500, 500, 563, 563, 636, 636, 661, 661, 669, 669, 771, 771], "q = (1, 0, 0) ≡ (0, 1, 0)": [28, 29, 52, 52, 54, 59, 65, 66, 80, 82, 85, 86, 90, 93, 108, 123, 125, 132, 138, 141, 153, 154, 162, 170, 192, 193, 206, 214, 229, 236, 240, 255, 259, 271, 276, 281, 301, 310, 316, 352, 366, 375, 394, 394, 420, 428, 437, 489, 493, 518, 556, 560, 631, 654, 660, 668, 680, 685, 748, 752]}, "dispersion_cm-1": {"(ζ, 0, 0)": {"ζ = 0": [-96, -20, -19, 0, 0, 0, 50, 65, 74, 75, 80, 86, 90, 100, 104, 109, 110, 130, 135, 138, 141, 151, 175, 180, 184, 185, 222, 227, 235, 236, 237, 242, 249, 260, 263, 279, 289, 292, 332, 342, 344, 359, 380, 401, 422, 432, 479, 479, 521, 529, 549, 565, 627, 642, 660, 668, 672, 710, 748, 753], "ζ = 1/2*": [-37, 21, 39, 44, 51, 56, 60, 61, 72, 75, 81, 90, 92, 97, 100, 112, 124, 128, 132, 144, 152, 163, 178, 186, 187, 197, 207, 210, 231, 231, 240, 242, 255, 260, 266, 272, 286, 309, 328, 342, 365, 372, 373, 399, 418, 429, 459, 476, 518, 527, 551, 560, 634, 647, 660, 663, 673, 702, 749, 752], "ζ = 1": [28, 29, 52, 52, 54, 59, 65, 66, 80, 82, 85, 86, 90, 93, 108, 123, 125, 132, 138, 141, 153, 154, 162, 170, 192, 193, 206, 214, 229, 236, 240, 255, 259, 271, 276, 281, 301, 310, 316, 352, 366, 375, 394, 394, 420, 428, 437, 489, 493, 518, 556, 560, 631, 654, 660, 668, 680, 685, 748, 752]}, "(0, ζ, 0)": {"ζ = 0": [-121, -19, 0, 0, 0, 44, 50, 65, 73, 74, 79, 90, 91, 102, 104, 109, 109, 130, 138, 141, 151, 151, 153, 175, 185, 195, 222, 223, 227, 235, 236, 237, 242, 249, 279, 289, 291, 302, 322, 344, 359, 368, 401, 412, 420, 432, 436, 493, 506, 521, 549, 565, 627, 654, 660, 667, 672, 674, 753, 758], "ζ = 1/2*": [-52, -16, 29, 29, 36, 56, 58, 63, 63, 81, 84, 91, 93, 97, 101, 111, 127, 129, 135, 136, 153, 154, 158, 171, 182, 204, 210, 219, 226, 227, 242, 244, 251, 260, 277, 282, 296, 307, 317, 347, 363, 373, 397, 409, 417, 428, 437, 492, 501, 520, 552, 564, 629, 654, 661, 667, 677, 679, 750, 756], "ζ = 1": [28, 29, 52, 52, 54, 59, 65, 66, 80, 82, 85, 86, 90, 93, 108, 123, 125, 132, 138, 141, 153, 154, 162, 170, 192, 193, 206, 214, 229, 236, 240, 255, 259, 271, 276, 281, 301, 310, 316, 352, 366, 375, 394, 394, 420, 428, 437, 489, 493, 518, 556, 560, 631, 654, 660, 668, 680, 685, 748, 752]}, "(0, 0, ζ)": {"ζ = 0": [-121, -20, -19, 0, 0, 0, 55, 65, 73, 77, 79, 80, 90, 100, 104, 109, 109, 110, 130, 138, 141, 153, 157, 184, 185, 195, 220, 222, 232, 235, 236, 237, 249, 263, 279, 284, 292, 307, 322, 342, 344, 368, 391, 401, 412, 422, 474, 479, 506, 521, 565, 573, 629, 642, 654, 664, 668, 672, 748, 796], "ζ = 1/4*": [-77, 24, 27, 35, 53, 61, 62, 63, 74, 80, 81, 82, 85, 100, 105, 106, 112, 120, 132, 138, 140, 152, 157, 171, 180, 201, 201, 202, 221, 226, 227, 241, 242, 252, 280, 289, 310, 321, 332, 353, 353, 365, 392, 404, 407, 420, 471, 473, 499, 516, 563, 568, 630, 642, 655, 666, 668, 669, 755, 789], "ζ = 1/2": [26, 26, 55, 55, 56, 56, 71, 71, 71, 71, 88, 88, 102, 102, 108, 108, 118, 118, 143, 143, 157, 157, 161, 161, 169, 169, 195, 195, 207, 207, 228, 228, 233, 233, 302, 302, 319, 319, 361, 361, 366, 366, 384, 384, 417, 417, 469, 469, 500, 500, 563, 563, 636, 636, 661, 661, 669, 669, 771, 771]}}, "density_of_states": {"bin_width_cm-1": 40, "percent_of_modes": [2, 12, 11, 10, 7, 8, 6, 5, 4, 6, 4, 3, 3, 3, 1, 2, 8, 0, 1, 2], "percent_imaginary": 2.1}, "mean_frequency_cm-1": null, "zero_point_energy_meV_per_atom": null, "vibrational_entropy_J_per_K_mol_atoms": null, "isochoric_heat_capacity_J_per_K_mol_atoms": null}, "structure": {"cell": {"a": 9.379, "b": 11.699, "c": 5.453}, "sites": [["Bi", "4a", 0, 0.1037, 0], ["Bi", "8b", 0.1919, 0.3851, -0.0128], ["Al", "4a", 0, 0.3031, 0.5456], ["O", "4a", 0, 0.2757, 0.2301], ["O", "4a", 0, 0.4387, 0.6906], ["O", "8b", 0.1574, 0.246, 0.6874], ["O", "8b", 0.1538, 0.028, 0.2507]], "relaxed_in": "r²SCAN", "starting_structure": "a calculated one from the Alexandria database"}, "ground_state": {"method": "r²SCAN", "program": "our DFT code", "energy_above_hull_meV_per_atom": 85, "magnetic_order": "none"}, "notes_on_the_results": {"notes": ["There are imaginary modes at 4 of the 6 wavevectors that were calculated. The lowest calculated mode is 121i cm⁻¹ at Γ. It has 79% of its kinetic energy on O and 17% on Bi. O moves furthest. So the crystal would distort at 0 K, unless zero-point motion prevents it. Heat can make such a structure stable, which harmonic phonons can't show.", "The sums over the modes don't count as values, since they need every mode to be real. With every imaginary mode, which is 2.1% of all, taken as a real one of the same size, the sums over the zone give a mean frequency of 288 cm⁻¹, a zero-point energy of 53.6 meV per atom, and at 298 K an entropy of 27.4 and a heat capacity of 20.5 J/(K·mol of atoms). The lowest gap in the spectrum runs from 529 to 549 cm⁻¹.", "The remaining notes are on the crystal's structure and ground state.", "Without spin–orbit coupling, a wide gap in r²SCAN of an oxide of Bi is typically within about 10% of the measured edge of absorption."]}, "run_times": {"this_property": ["Our DFT code, r²SCAN single point (20 atoms, 64 k-points): 26 s on 4 vCPUs (AMD EPYC).", "Our DFT code, r²SCAN single point, 145 runs: from 8 s (20 atoms, 64 k-points) to 55 s (40 atoms, 32 k-points) on 16 vCPUs, summing to 73 min.", "Our DFT code, r²SCAN DFPT permittivity and Born charges with their ground state (20 atoms, 32 k-points, further k-points of its own for the field's response): 37 s on 4 vCPUs (Intel Xeon 6975P-C).", "phonopy, phonon spectrum and thermal properties from given force constants (20 atoms): 6 s on 4 vCPUs (AMD EPYC).", "phonopy, phonon density of states from given force constants (20 atoms): 3 s on 4 vCPUs (AMD EPYC).", "phonopy, phonon dispersion from given force constants (20 atoms): 3 s on 4 vCPUs (AMD EPYC).", "Together these used 20 vCPU-hours."]}}